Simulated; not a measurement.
{"formula": "LaAgOTe", "space_group": "P4/nmm", "property": "point defect", "of": {"defect": "Sm on La's site"}, "method": {"name": "r²SCAN supercell at one k-point, searched from several starting structures in PBEsol, corrected for its size, and set against HSE06's band edges, with the 4f electrons of Sm held in the core, as many as Sm³⁺ has", "program": "VASP 6.6.1, with our DFT code for the band edges and the permittivity, and pydefect 0.10.1 for the correction", "known_error": "This sort of defect wasn't checked systematically, but donors' levels deeper than 0.1 eV were 0.4 eV from measured ones on average, and anion vacancies' 0.6 eV; any level at which the 4f shell of Sm gains or loses an electron is missing, and so is any charge that needs one; formation energies were 0.5 eV off for Schottky and Frenkel pairs, nearly all in halides, and a like calculation of neutral oxygen vacancies was 0.8 eV off."}, "notes": ["Charges from +2 to −2 were calculated, in a supercell of 48 atoms whose images lie 9.5 Å apart. There, at one mean-value k-point, away from Γ, VASP relaxed 14 defect structures with PBEsol, and then, with r²SCAN, the best at each charge that the defect held. A relaxation stops, often at its first step in the second functional, once it is predicted to gain under 4 meV more in the first or 8 meV in the second, and that gain is counted. One that runs out of steps may have up to 50 meV left. The size correction (after Kumagai and Oba) uses a static permittivity of 17 to 21 by axis.", "The competing phases have Sm only as trivalent, so a real phase with another valence could raise the defect's least cost.", "O₂ is taken as no richer than at 1000 K and 1 bar, and all else is at 0 K.", "An electron that might trap itself beside it wasn't sought. Only the nearest neighbours are listed, so longer bonds may be left out.", "The remaining notes are on the crystal's structure and ground state.", "r²SCAN puts Cu's and Ag's filled d levels too high, so such a compound's gap is typically 0.6 to 1.1 eV too narrow, and can close.", "With spin–orbit coupling a gap in r²SCAN is usually too narrow, so it needn't be nearer the real one than the gap without."], "caution": "Some of these results are doubtful; see the notes after them.", "values": {"host_band_gap_eV": 2.4, "stable_charges": [0], "further_charges_may_be_stable": true, "transition_levels": [], "formation_energy_with_fermi_level_at_valence_band_top_eV": {"0": 0.15}, "formation_energy_with_fermi_level_in_mid_gap_eV": 0.15, "growth_for_these_energies": {"favours_the_defect": "most", "chemical_potentials_from_elements_at_0_K_eV": {"Sm": -4.09, "La": -4.31}, "in_equilibrium_with": ["solid Ag₂Te from our own calculations", "solid Sm₂O₂Te from the Materials Project"]}}, "structure": {"origin_choice": 2, "cell": {"a": 4.236, "c": 9.983}, "sites": [["Ag", "2a", 0.75, 0.25, 0], ["La", "2c", 0.25, 0.25, 0.3838], ["O", "2b", 0.75, 0.25, 0.5], ["Te", "2c", 0.25, 0.25, 0.802]], "relaxed_in": "r²SCAN", "starting_structure": "a calculated one, made by putting other elements into a structure from the Materials Project or the Crystallography Open Database and relaxing it with the learned potential PET-OMat"}, "ground_state": {"method": "r²SCAN", "program": "our DFT code", "energy_above_hull_meV_per_atom": 0, "magnetic_order": "none"}, "notes_on_the_results": {"notes": ["Aligned by the mean electrostatic potential, HSE06's valence-band top lies 0.30 eV below r²SCAN's, and its conduction-band bottom 0.08 eV above r²SCAN's, whose gap is 2.01 eV with the supercell's settings. These values leave out spin–orbit coupling, which narrows the ground state's gap by 0.23 eV. Unless it is said below, a deep level stays put while those edges move, so its depth changes by that edge's shift.", "At a charge of 0, it has 4 O at 2.34 Å, where La had 4 O at 2.41 Å. At a charge of −2, it has 4 O at 2.27 to 2.36 Å, where La had 4 O at 2.41 Å.", "The 4f electrons of Sm are held in the core, so any band edge, level or trapping that they would bring is left out. Much of the conduction-band bottom lies on La, whose 4f levels r²SCAN misplaces, so the defect's levels are less sure than usual.", "The last two electrons at a charge of −2 were also put into the perfect crystal, with their distortion, and relaxed as the defect was. Their level there is 2.21 eV above the valence-band top. The defect's own level can't be set directly against that, since its size correction puts the whole charge at the guest. With the guest and the pair corrected as two point charges instead, the defect binds each electron 0.03 eV less deeply than the perfect crystal does. The crystal may also hold a deeper pair of another kind, which wasn't sought.", "These further numbers aren't settled. With a calculated band mass of 0.71 free-electron masses, a hydrogen-like model would bind the hole at a charge of −1 by roughly 0.1 eV.", "At a charge of −2 the last two electrons are bound hardly more deeply, if at all, than a pair that the perfect crystal holds by itself. So they may well be the host's, and that charge isn't counted. Whether a charge more negative than 0 is stable isn't known, since that turns on an energy that this method can't give.", "These numbers aren't settled, and are only for information. With the Fermi level at the valence-band top, the formation energy came out at 4.55 eV at a charge of −2. Counted from the valence-band top, the runs put the level (0/−2) at 2.20 eV."]}, "run_times": {"this_property": ["Our DFT code, r²SCAN single point (8 atoms, 64 k-points): 4 s on 4 vCPUs (AMD EPYC).", "Our DFT code, HSE06 single point with band energies (8 atoms, 64 k-points, bands at 2 k-points): 66 s on 16 vCPUs (Intel Xeon).", "Our DFT code, r²SCAN single point with band energies (8 atoms, 147 k-points, bands at 4 k-points): 6 s on 4 vCPUs (AMD EPYC).", "Our DFT code, r²SCAN DFPT Γ-point phonons, permittivity and Born charges with their ground state (8 atoms, 100 k-points, further k-points of its own for the field's response): 32 s on 16 vCPUs (AMD EPYC).", "pydefect, finite-size charge corrections, 15 runs: 2 to 4 s each on 4 vCPUs (AMD EPYC), summing to 46 s.", "Its runs, timed or not, include those on the perfect crystal, and any on an element, but not those behind its hull of competing phases."]}}